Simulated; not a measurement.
{"formula": "HfInBi2", "space_group": "R-3m", "property": "optical response and colour of a metal", "method": {"name": "r²SCAN+rVV10", "program": "dft", "known_error": "In our tests on 21 metals, its reflectance near 633 nm missed the measured one by 4 percentage points in the median, but by 19 to 28 in copper, TiN and AuAl₂, and in an earlier test by 38 in VN."}, "notes": ["The spectrum is that of independent particles, without local fields or spin–orbit coupling. The free electrons' damping isn't calculated, but taken as 0.1 eV. The transitions between bands are smeared by 0.1 eV, and their lifetimes, which would smooth peaks and dips, are left out.", "A reflectance is a flat surface's at normal incidence, and the colour is that of its mirror reflection in daylight. They and ε are means over polarisations. The film is free-standing and has that mean ε, and the sunlight is AM1.5G. The sphere is far smaller than the wavelength, and a value for a range is a mean over photon energy.", "The lowest plasmon is taken as the first energy at which ε₁ rises through zero with an ε₂ under 2, or under 5 if that zero is sharp. The strongest peak of energy loss can lie far higher. Over 8 eV ε₁ often grazes zero, so the plasmon can be many eV wide, and another zero could have counted. Its energy hasn't been tested against measurement."], "structure": {"cell": {"a": 3.359, "c": 34.67}, "sites": [["Hf", "3a", 0, 0, 0], ["In", "3b", 0, 0, 0.5], ["Bi", "6c", 0, 0, 0.4033]], "relaxed_in": "r²SCAN+rVV10", "starting_structure": "a calculated one from the Alexandria database"}, "values": {"unscreened_plasma_energy_of_free_electrons_eV": 5.9, "least_unscreened_plasma_energy_over_polarisations_eV": 1.33, "polarisation_of_plasmon_and_onset": "across c", "lowest_plasmon_eV": 14.25, "interband_onset_eV": null, "reflectance_percent": {"450 nm": 63, "550 nm": 63, "633 nm": 63, "650 nm": 63}, "permittivity_at_633_nm": {"ε1": -6.8, "ε2": 29}, "interband_ε2": {"0.5 eV": 28, "0.75 eV": 28, "1 eV": 26, "1.25 eV": 26, "1.5 eV": 28, "2 eV": 28, "3 eV": 16, "5 eV": 7.2}, "plasmonic_quality_−ε1/ε2_at_633_nm": 0.23, "colour_CIELAB": {"L*": 84, "a*": 0, "b*": 1, "C*": 1}, "sunlight_absorbed_by_an_opaque_piece_percent": 35, "daylight_through_a_10_nm_film_percent": 19, "width_of_hyperbolic_range_eV": 0.7, "absorption_of_a_small_sphere_in_water_um2_per_um3": {"400 to 700 nm": 10, "700 to 1350 nm": 3.6}, "mean_interband_ε2_from_800_to_2500_nm": 27}, "ground_state": {"method": "r²SCAN+rVV10", "program": "dft", "energy_above_hull_meV_per_atom": 145, "magnetic_order": "none"}, "notes_on_the_results": {"notes": ["The free electrons' plasma energy is 5.90 eV (7.2 across c and 1.3 along c). The plasmon is given for light polarised across c, where the crystal conducts best. With the transitions between bands, the lowest plasmon lies at 14.25 eV, where that polarisation's ε₁ rises through zero and ε₂, with the free electrons' part, is 0.48.", "Up to 8 eV, the mean ε₂ of the transitions between bands has a local peak of 32 at 1.7 eV. For light polarised across c, the ε₂ of the transitions between bands is already over 1 at 0.3 eV, the lowest energy that is looked at, so no onset is given. A clear window, in which it stays under 1 just above the plasmon, is looked for only where the plasmon lies under 5 eV.", "At 633 nm, by axis, ε is −16 + 35i across c and 12 + 19i along c. Depending on the polarisation, it reflects 71% across c and 48% along c, a contrast of 23 points.", "The absorption of a small sphere of it in water has no strong, clear peak between 0.5 and 5 eV, but rises to 72 μm² per μm³ by 5 eV. The sphere's plasmon needs ε₁ near −3.5 and a small ε₂.", "From 0.3 eV, the lowest energy that is looked at, to 1.00 eV the crystal is hyperbolic: ε₁ is negative for one polarisation and positive for another, and in both larger in size than ε₂. The loss matters least at 0.40 eV, where ε is −263 + 115i across c and 26 + 8.5i along c. Its upper end is set by the negative ε₁, and just beyond it ε is −32 + 32i across c."]}, "run_times": {"this_property": ["r²SCAN+rVV10 single point with independent-particle optics (4 atoms, 675 k-points, 74 bands, k·p interpolation between the k-points): 37 s on 4 vCPUs (Intel Xeon)."]}}